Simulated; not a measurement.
{"step": "Al(C2H5)3Cl* + TiCl3* → Al(C2H5)2Cl* + Ti(C2H5)Cl3*", "face": "Al₃Ti(110)", "about": "Part of a network of reactions for the thermal atomic layer deposition of Al3Ti on itself. The slab was cut from the crystal at rev-vdW-DF2's lattice (a = 3.833, c = 8.610 Å), and is 8.1 Å thick, with its lowest 57% of atoms held and Al outermost. In rev-vdW-DF2 it had the lowest surface energy of 23 endings of 9 low-index faces that aren't polar, each in its smallest cell, at chemical potentials midway between those of the film's equilibria with its two neighbouring solids. In rev-vdW-DF2's tests of this slab with Cl, CO and an adatom, a finer k-mesh than the energies' moved an energy of adsorption by up to 0.03 eV (1.9%), a wider cell (where the site was the same) by 0.007 eV (0.5%), and more held layers by 0.07 eV (4.5%), where the percentages are of those energies' mean size.", "method": "Plane-wave PAW DFT in our DFT code. rev-vdW-DF2 made the structures and vibrations, from starts that learned potentials proposed, and r²SCAN+rVV10, optB88-vdW and RPBE are single points on those structures. optB88-vdW is close kin to rev-vdW-DF2, so their agreement shows little, and RPBE has no dispersion, so it binds large fragments too weakly. A star marks what is adsorbed. Each fragment is alone in its cell on a clean face, where a film that grows is crowded and rough. Energies are electronic, with no zero-point energy unless they say so. The slab is Al88Ti24, with its lowest 64 atoms held, in a cell of 1.87 nm² by 30 Å, with a dipole correction. Its k-mesh is 2×2 shifted for structures and 2×2 shifted for energies, which are extrapolated from a Gaussian smearing of 0.2 eV. Each energy had a search for lower electronic states. rev-vdW-DF2's also tested for a magnet, and the other methods have spin only where it found one. Wavenumbers are with the slab held still, so by the reduced mass the stretch of a bond to one of its atoms is too low, by up to about half where that atom is much the lighter. Reactants and products are each at their lowest found, and apart, from runs that aren't among those timed here. Atoms count as bonded within 1.22 times the sum of their covalent radii plus 0.1 Å, and hollows of different stacking aren't told apart.", "search": "The learned potential PET-MAD began 18 scans and 40 guesses with the bonds half made, and refined the lowest, which it also tried at 24 other places. Another learned potential climbed from 32 copies of the lowest tops. DFT tried 3 of the lowest paths, and a lower one may exist. Moves between sites and conformers are taken to be faster than the step. One calculator jumped between all these structures, which is the likely cause of any warning on its trajectory's energy.", "known_errors": ["Against 15 barriers of small molecules on Ru, Rh, Ir and NiAl, derived from measurements (three are those of functionals that match molecular beams, one of them RPBE), the mean absolute error was 0.41 eV (46% of the mean size) in rev-vdW-DF2, 0.50 (55%) in r²SCAN+rVV10, 0.35 (39%) in optB88-vdW and 0.16 (18%) in RPBE. On average rev-vdW-DF2 put the 7 from the gas 0.56 eV (77%) too low, the 5 splittings on the surface 0.29 eV (31%) too low and the 3 recombinations 0.28 eV (22%) too high. In rev-vdW-DF2, 29 differences between them of over 0.2 eV (0.87 on average) were 58% off, and 86% had the right sign. So rev-vdW-DF2 missed our pass mark (0.2 eV and 25%, with differences under 50% off and 85% right in sign). RPBE met it. Trends between faces are barely tested. No measured case had a halogen, a precursor or a large ligand, or was on Mo or a silicide.", "In all 26 whole reactions that were checked against tabulated enthalpies (of metal halides, carbonyls and RuO₄), all four methods put the way from the gaseous precursor to the film too far uphill, by a mean 1.6 to 1.9 eV a molecule (47% to 57% of the mean size). Their spread doesn't show this error, and how it's shared among the steps is unknown.", "A random 162 steps were searched again on PET-MAD alone, about three times as hard and from another seed. In rev-vdW-DF2 its top was over 0.1 eV lower (about 14% of a typical barrier) in 24, and that much higher in 11. Only 10 of the lower ones were converged saddles that lead to the products, and those were at most 0.5 eV lower.", "As a test of the program alone, VASP made r²SCAN+rVV10 single points on the same structures for 1099 steps of smaller fragments without spin. Its barriers differed from our DFT code's by a mean 0.004 eV (0.6% of their mean size), and by at most 0.03."], "outcome": "The top is a saddle that was converged on DFT's forces, with a negative curvature along its mode. DFT relaxations from its two sides gave the structures before and after it. Those could stop at 0.05 eV/Å, so either may be a shelf and no true minimum.", "top_above_the_reactants_eV": {"r²SCAN+rVV10": 0.42, "optB88-vdW": 0.32, "RPBE": 0.76}, "reaction_energy_eV": {"rev-vdW-DF2": -0.67, "r²SCAN+rVV10": -0.63, "optB88-vdW": -0.54, "RPBE": -0.23, "range": "0.44 eV, 85% of their mean size (0.13 eV without RPBE)", "signs": "agree"}, "rates": {"about": "By transition-state theory, at kT/h over the highest in free energy of the top and the two sides, with no tunnelling, diffusion or count of equivalent paths. Where two fragments meet, a constant is per site, and is to be multiplied by both coverages. The adsorbate's atoms vibrate harmonically on a rigid slab, with imaginary modes and those under 50 cm⁻¹ raised to that, which understates the entropy of what is loosely bound.", "°C": [200, 300, 400], "forward": {"rev-vdW-DF2_zero_point_change_to_the_top_eV": 0.03, "rev-vdW-DF2_prefactor_over_the_top_at_300_°C_per_s": "5.0e+11", "log10_rate_constant_per_s": {"rev-vdW-DF2": [8.2, 8.8, 9.2], "r²SCAN+rVV10": [7.0, 7.8, 8.4], "optB88-vdW": [8.0, 8.6, 9.1], "RPBE": [3.3, 4.7, 5.8], "range": [4.9, 4.1, 3.4], "range_without_RPBE": [1.2, 1.0, 0.8]}}, "backward": {"rev-vdW-DF2_zero_point_change_to_the_top_eV": 0.01, "rev-vdW-DF2_prefactor_over_the_top_at_300_°C_per_s": "7.7e+12", "log10_rate_constant_per_s": {"rev-vdW-DF2": [2.3, 4.2, 5.5], "r²SCAN+rVV10": [1.5, 3.5, 4.9], "optB88-vdW": [3.6, 5.2, 6.4], "RPBE": [2.2, 4.0, 5.4], "range": [2.1, 1.7, 1.5], "range_without_RPBE": [2.1, 1.7, 1.5]}}}, "in_rev-vdW-DF2": {"apart": {"Al(C2H5)3Cl*": "C to 1 Al; Cl to 1 Al", "TiCl3*": "Ti to 4 Al and 1 Ti; Cl to 1 Al (×3)", "Al(C2H5)2Cl*": "Al to 2 Al and 1 Ti; Cl to 1 Al", "Ti(C2H5)Cl3*": "Ti to 4 Al and 1 Ti; C to 1 Al; Cl to 1 Al (×3)"}, "along_the_path": {"before": {"eV_against_the_top_on_the_structures_mesh": -0.02, "parting_Al1–C2_Å": 2.36, "forming_C2–Ti24_Å": 3.54, "bonded": "C to 1 Al; Cl to 1 Al (×4); Ti to 4 Al and 1 Ti"}, "top": {"eV_against_the_top_on_the_structures_mesh": 0.0, "parting_Al1–C2_Å": 2.42, "forming_C2–Ti24_Å": 3.14, "bonded": "C to 1 Al; Cl to 1 Al (×4); Ti to 4 Al and 1 Ti"}, "after": {"eV_against_the_top_on_the_structures_mesh": -0.66, "parting_Al1–C2_Å": 3.77, "forming_C2–Ti24_Å": 2.36, "bonded": "Al to 2 Al; C to 1 Al; Cl to 1 Al (×4); Ti to 4 Al and 1 Ti"}}, "at_the_top": {"bonds_to_the_slab_Å": {"C2–Al(s)": [2.17], "Cl23–Al(s)": [2.66], "Ti24–Ti(s)": [2.68], "Ti24–Al(s)": [2.93, 2.94, 2.94, 2.97], "Cl25–Al(s)": [2.44], "Cl26–Al(s)": [2.33], "Cl27–Al(s)": [2.54]}, "own_bonds_Å": {"Al1–C2": 2.42, "C2–C5": 1.53, "Al1–C9": 1.97, "C9–C12": 1.54, "Al1–C16": 1.96, "C16–C19": 1.53, "Al1–Cl23": 2.25, "Ti24–Cl25": 2.37, "Ti24–Cl26": 2.45, "Ti24–Cl27": 2.34}, "bader_charge_e": -1.89, "bader_charges_e": {"Al1": 2.25, "C2": -0.7, "C5": 0.02, "C9": -0.67, "C12": 0.03, "C16": -0.67, "C19": 0.04, "Cl23": -0.85, "Ti24": 1.14, "Cl25": -0.74, "Cl26": -0.76, "Cl27": -0.72}, "work_function_eV": {"clean": 4.31, "with_it": 4.26}, "d_band_centre_of_the_bonded_atoms_when_clean_eV": 1.23, "largest_move_of_a_slab_atom_Å": 0.18, "wavenumbers_cm-1": "27i 30 38 53 59 63 70 74 82 84 94 96 110 113 127 133 139 141 152 157 168 186 193 200 226 240 251 255 264 289 305 333 351 391 527 588 606 642 737 880 894 903 911 938 940 974 977 996 1032 1154 1178 1184 1215 1218 1357 1360 1366 1382 1387 1395 1425 1439 1445 1446 1451 1461 2837 2874 2902 2910 2918 2920 2929 2935 2958 2963 2964 2971 2978 2996 3015", "structure_Å": "Al1 0.00 0.00 3.80; C2 1.67 -0.90 2.29; H3 0.65 -0.60 1.96; H4 2.15 -0.12 2.90; C5 1.71 -2.32 2.85; H6 2.15 -3.05 2.14; H7 2.30 -2.38 3.77; H8 0.69 -2.69 3.07; C9 -1.66 -1.03 3.52; H10 -1.56 -1.65 2.60; H11 -1.77 -1.75 4.35; C12 -2.93 -0.17 3.41; H13 -2.88 0.52 2.55; H14 -3.08 0.46 4.31; H15 -3.84 -0.78 3.29; C16 0.95 0.16 5.51; H17 0.30 0.78 6.16; H18 0.95 -0.84 5.98; C19 2.37 0.74 5.50; H20 3.07 0.11 4.93; H21 2.79 0.83 6.52; H22 2.40 1.74 5.05; Cl23 -0.07 1.90 2.60; Ti24 4.47 0.27 1.48; Cl25 4.81 -1.90 2.37; Cl26 6.68 0.84 2.37; Cl27 3.71 2.31 2.33; Al(s) 1.98 -0.59 0.16; Al(s) -0.14 1.24 0.03; Ti(s) 4.43 0.30 -1.20; Al(s) 6.88 1.15 0.07; Al(s) 4.62 2.86 0.03; Al(s) 4.20 -2.28 0.03"}}, "notes": ["Whatever has over nine atoms other than H is in a wider cell than the rest. Each energy is taken against its own cell's clean slab."], "doubts": ["Some of these results are doubtful; see the notes after them."], "notes_on_the_results": {"doubts": ["TiCl3* has a moment in r²SCAN+rVV10 that differs from rev-vdW-DF2's by over 2 μB, so that energy may include the slab's own magnetism."]}, "run_times": ["a search for a fragment's poses with the learned potential PET-MAD (135 atoms): 1,539 s on 16 vCPUs (Intel Xeon).", "a search for a step's saddles with the learned potential PET-MAD (139 atoms): 2,969 s on 16 vCPUs (AMD EPYC).", "rev-vdW-DF2 search for a saddle and its ends in our DFT code, with the learned potential PET-MAD choosing the steps, 2 runs (139 atoms): 2,599 to 12,219 s each on 16 vCPUs (Intel Xeon).", "rev-vdW-DF2 relaxation of a slab in our DFT code (112 atoms): 39 s on 16 vCPUs (AMD EPYC).", "rev-vdW-DF2 single point on a slab in our DFT code, with a search for lower electronic states, 3 runs (112 to 139 atoms): 28 to 284 s each on 16 vCPUs (AMD EPYC).", "r²SCAN+rVV10 single point on a slab in our DFT code, with a search for lower electronic states, 2 runs (112 to 139 atoms): 76 to 206 s each on 16 vCPUs (AMD EPYC, Intel Xeon).", "optB88-vdW single point on a slab in our DFT code, with a search for lower electronic states, 2 runs (112 to 139 atoms): 32 to 60 s each on 16 vCPUs (AMD EPYC).", "RPBE single point on a slab in our DFT code, with a search for lower electronic states, 2 runs (112 to 139 atoms): 31 to 59 s each on 16 vCPUs (AMD EPYC).", "searches for saddles and their ends with a learned potential, and not DFT (139 atoms): 32 s on one shared H100.", "rev-vdW-DF2 force constants of an adsorbate by finite differences in our DFT code, 5 runs (139 atoms): 644 to 2,831 s each on 16 vCPUs (AMD EPYC, Intel Xeon)."]}